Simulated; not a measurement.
{"formula": "TlAcBi2O6", "space_group": "R3", "property": "effective masses", "method": {"name": "r²SCAN without spin–orbit coupling or phonons, as the bare bands' conductivity masses, averaged over each edge's carriers at 300 K", "program": "The DFT code and BoltzTraP2 26.3.1"}, "notes": ["A carrier's mass is the harmonic mean over directions.", "The distance to the next band is the least at one k-point, among the states within 0.1 eV of the edge.", "Spin–orbit coupling on its heavy atoms can change the masses markedly.", "Coordinates of k are in the reciprocal axes of the conventional cell.", "The remaining notes are on the crystal's structure and ground state.", "The gap in r²SCAN is typically 20 to 30% too narrow, by our tests.", "With spin–orbit coupling a gap in r²SCAN is usually too narrow, so it needn't be nearer the real one than the gap without."], "caution": "Some of these results are doubtful; see the notes after them.", "structure": {"cell": {"a": 6.233, "c": 14.936}, "sites": [["Tl", "3a", 0, 0, 0], ["Bi", "3a", 0, 0, 0.218], ["Bi", "3a", 0, 0, 0.7191], ["Ac", "3a", 0, 0, 0.4888], ["O", "9b", 0.0368, 0.2928, 0.6193], ["O", "9b", 0.0781, 0.6773, 0.7865]], "relaxed_in": "r²SCAN", "starting_structure": "a calculated one from the Alexandria database"}, "values": {"electron_mass_mₑ": 3.1, "electron_masses_by_direction_mₑ": {"in the ab plane": 2.6, "along c": 4.7}, "electron_density_of_states_mass_mₑ": 9.2, "effective_density_of_conduction_states_at_300_K_per_cm3": 7e+20, "conduction_bottom_at": "near k = (0.12, 0.21, 0.43)", "distance_to_the_next_conduction_band_eV": 1.4, "hole_mass_mₑ": 6.0, "hole_masses_by_direction_mₑ": {"in the ab plane": 4.4, "along c": 21}, "hole_density_of_states_mass_mₑ": 15, "effective_density_of_valence_states_at_300_K_per_cm3": 1.4e+21, "valence_top_at": "near k = (0.65, −0.38, 0.77)", "distance_to_the_next_valence_band_eV": 0.14}, "ground_state": {"method": "r²SCAN", "program": "dft", "energy_above_hull_meV_per_atom": 108, "magnetic_order": "none"}, "notes_on_the_results": {"on_the_method": {"known_error": "We have no test on bands as narrow as its electrons' and holes', whose masses depend strongly on the functional, and whose real carriers often hop as small polarons."}}, "run_times": {"this_property": ["r²SCAN single point with band energies, 2 runs (10 atoms, 4×4×4 k-mesh): 5 s (bands at 2 k-points) and 11 s (bands at 60 k-points) on 4 vCPUs (AMD EPYC).", "r²SCAN single point with band energies, 4 runs (10 atoms, 4×4×4 k-mesh): from 10 s (bands at 267 k-points) to 27 s (bands at 320 k-points) on 16 vCPUs, summing to 80 s.", "BoltzTraP2, band interpolation and Boltzmann transport (10 atoms, 3 bands, 567 irreducible k-points): 5 s on 4 vCPUs (AMD EPYC).", "Together these used 23 vCPU-minutes."]}}